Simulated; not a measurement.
{"material": "amorphous Nb₀.₆Ta₀.₄O₂.₅ on Ge", "family": "amorphous insulators on silicon, germanium and other cubic channels", "design": {"channel": "Ge", "host": "Nb", "guest": "Ta", "share": 0.4, "nitrogen": 0}, "what": "one periodic stack of amorphous Nb₀.₆Ta₀.₄O₂.₅ and Ge(001), with two interfaces", "formula": "Nb20Ta14Ge88O101", "method": "A stack is periodic, with two abrupt interfaces on Ge(001), and has no native oxide, interlayer, hydrogen or fixed charge. The insulator has just enough extra anions to take the electrons of the faces' cut bonds. The insulator was melted and quenched between the faces by the learned potential PET-MAD, with every mass set to 25 u, under restraints that keep the channel whole, its back bonds free of anions, the anions apart and the film unpolarised. Then r²SCAN relaxed it for up to about eight steps at one k-point, with the channel's inner planes held, and lined up the two sides by the potentials at their atoms. The insulator's edges are medians over 6 cells of the glass alone, which PET-MAD quenched and r²SCAN relaxed. They are from PBE0 with 1/ε∞ of exact exchange, in one snapshot of PET-MAD's zero-point and 300 K vibrations. The channel's edges are HSE06's at r²SCAN's lattice, with the valence edge raised as spin–orbit coupling raises r²SCAN's. The code is our DFT code, but for the channel's lattice and spin–orbit shift and the glass's ε∞, which are VASP's.", "check_against_measurements": {"summary": "This method failed its check, against internal photoemission from one group on 12 channels and photoemission from seven groups on silicon. Between channels, a change in the insulator's conduction edge over the channel's valence edge was 0.68 eV off (root mean square), where 0.5 was allowed and predicting no change gives 0.70. A change of insulator was 0.69 eV off for electrons, against 0.64, and 0.87 for holes, against 0.92. Without silica, both were about twice as far off as predicting no change. Against internal photoemission, the conduction edges of insulators other than silica lay 0.5 eV too low on silicon, on average, and 0.5 eV too high on germanium. Barriers for holes were 0.7 eV too high on average, and Al₂O₃'s and HfO₂'s on silicon 0.9 to 2.3 eV too high. Nine of the alloy channels weren't compared, SiGe among them. The channel's gap, which the barrier for electrons subtracts, is unchecked, as are the density, the permittivity and the bonds.", "properties": {}}, "caveats": ["The potential feels no long-range field, and it sets where the ions near the interface end up, and so the interface's dipole. Melting eight pairs again in r²SCAN moved their mean barriers by up to 0.7 eV, and the standard errors leave that out.", "A stack has a gap if r²SCAN gives it over 0.3 eV at its one k-point. The others are averaged in, and the mean is unsound if they are the majority.", "By our own rule, a cell is partly crystallised if its cations' strongest Bragg peak is over half a perfect crystal's. Glassy ones have 0.15 to 0.4 of it, and some lie between.", "The hybrid's gaps of these glasses can miss those of real films by about 2 eV either way. Silica's is 9.9 eV against a measured 8.9 (Afanas'ev and Stesmans, 2000)."], "this_stack": {"electron_barrier_ev": 1.197, "hole_barrier_ev": 3.24, "r2scan_gap_at_one_k_point_ev": 0.355}, "mean_of_all_stacks": {"electron_barrier_ev": 1.093, "hole_barrier_ev": 3.344, "percent_with_a_gap": 100.0}, "partly_crystallised": false, "strongest_bragg_peak_of_the_cations": 0.281, "mean_atom_of_the_channel_faces": {"bonds_to_insulator_anions": 2.0, "bonds_to_insulator_cations": 0.0, "bonds_along_the_face": 0.125, "share_with_under_four_bonds": 0.0}, "largest_force_left_ev_angstrom": 0.307, "quench_ps": 13.8, "structure_from_learned_potential": {"lattice_angstrom": [[11.361, 0.0, 0.0], [0.0, 11.361, 0.0], [0.0, 0.0, 34.933]], "sites_fractional": [["Ge", 0.9795, 0.9896, 0.3996], ["Ge", 0.2892, 0.2831, 0.4049], ["Ge", 0.9747, 0.4629, 0.4091], ["Ge", 0.2581, 0.762, 0.3998], ["Ge", 0.4403, 0.9683, 0.4353], ["Ge", 0.747, 0.2673, 0.4085], ["Ge", 0.4211, 0.464, 0.4199], ["Ge", 0.7705, 0.7892, 0.4028], ["Ge", 0.1271, 0.371, 0.3659], ["Ge", 0.3925, 0.1146, 0.3728], ["Ge", 0.1242, 0.8804, 0.3615], ["Ge", 0.3763, 0.614, 0.3667], ["Ge", 0.6069, 0.3908, 0.3711], ["Ge", 0.8624, 0.1347, 0.364], ["Ge", 0.6082, 0.8972, 0.3695], ["Ge", 0.8732, 0.6215, 0.369], ["Ge", 0.0007, 0.2476, 0.3253], ["Ge", 0.2569, 0.0067, 0.3264], ["Ge", 0.9985, 0.7449, 0.3259], ["Ge", 0.2475, 0.4996, 0.3251], ["Ge", 0.507, 0.2493, 0.3283], ["Ge", 0.745, 0.999, 0.3253], ["Ge", 0.5043, 0.7496, 0.3278], ["Ge", 0.7438, 0.4988, 0.3276], ["Ge", 0.125, 0.125, 0.2846], ["Ge", 0.375, 0.375, 0.2846], ["Ge", 0.125, 0.625, 0.2846], ["Ge", 0.375, 0.875, 0.2846], ["Ge", 0.625, 0.125, 0.2846], ["Ge", 0.875, 0.375, 0.2846], ["Ge", 0.625, 0.625, 0.2846], ["Ge", 0.875, 0.875, 0.2846], ["Ge", 0.0, 0.0, 0.2439], ["Ge", 0.25, 0.25, 0.2439], ["Ge", 0.0, 0.5, 0.2439], ["Ge", 0.25, 0.75, 0.2439], ["Ge", 0.5, 0.0, 0.2439], ["Ge", 0.75, 0.25, 0.2439], ["Ge", 0.5, 0.5, 0.2439], ["Ge", 0.75, 0.75, 0.2439], ["Ge", 0.125, 0.375, 0.2033], ["Ge", 0.375, 0.125, 0.2033], ["Ge", 0.125, 0.875, 0.2033], ["Ge", 0.375, 0.625, 0.2033], ["Ge", 0.625, 0.375, 0.2033], ["Ge", 0.875, 0.125, 0.2033], ["Ge", 0.625, 0.875, 0.2033], ["Ge", 0.875, 0.625, 0.2033], ["Ge", 0.0, 0.25, 0.1626], ["Ge", 0.25, 0.0, 0.1626], ["Ge", 0.0, 0.75, 0.1626], ["Ge", 0.25, 0.5, 0.1626], ["Ge", 0.5, 0.25, 0.1626], ["Ge", 0.75, 0.0, 0.1626], ["Ge", 0.5, 0.75, 0.1626], ["Ge", 0.75, 0.5, 0.1626], ["Ge", 0.125, 0.125, 0.122], ["Ge", 0.375, 0.375, 0.122], ["Ge", 0.125, 0.625, 0.122], ["Ge", 0.375, 0.875, 0.122], ["Ge", 0.625, 0.125, 0.122], ["Ge", 0.875, 0.375, 0.122], ["Ge", 0.625, 0.625, 0.122], ["Ge", 0.875, 0.875, 0.122], ["Ge", 0.9967, 0.0033, 0.079], ["Ge", 0.2472, 0.2546, 0.0799], ["Ge", 0.0057, 0.4933, 0.0836], ["Ge", 0.2509, 0.7463, 0.081], ["Ge", 0.4965, 0.0054, 0.0824], ["Ge", 0.755, 0.2455, 0.079], ["Ge", 0.4985, 0.501, 0.0781], ["Ge", 0.7508, 0.7482, 0.0826], ["Ge", 0.1231, 0.3787, 0.0385], ["Ge", 0.3719, 0.1291, 0.0406], ["Ge", 0.12, 0.869, 0.0422], ["Ge", 0.3671, 0.6239, 0.036], ["Ge", 0.6357, 0.379, 0.0392], ["Ge", 0.8715, 0.1164, 0.0329], ["Ge", 0.6263, 0.879, 0.0459], ["Ge", 0.8764, 0.6141, 0.0473], ["Ge", 0.9859, 0.269, 0.9964], ["Ge", 0.2711, 0.9702, 0.0048], ["Ge", 0.9948, 0.7322, 0.0062], ["Ge", 0.208, 0.5302, 0.9942], ["Ge", 0.5275, 0.2312, 0.003], ["Ge", 0.7191, 0.9944, 0.9945], ["Ge", 0.494, 0.7718, 0.0052], ["Ge", 0.7856, 0.4853, 0.9997], ["O", 0.1798, 0.3437, 0.7516], ["O", 0.7914, 0.6925, 0.5151], ["O", 0.5168, 0.5051, 0.4583], ["O", 0.7149, 0.9057, 0.9528], ["O", 0.0619, 0.0471, 0.4386], ["O", 0.1824, 0.7905, 0.826], ["O", 0.404, 0.8956, 0.9894], ["O", 0.1685, 0.3539, 0.8872], ["O", 0.9788, 0.5877, 0.5736], ["O", 0.2273, 0.9913, 0.9566], ["O", 0.8693, 0.7111, 0.9027], ["O", 0.0479, 0.7071, 0.504], ["O", 0.2209, 0.234, 0.4473], ["O", 0.436, 0.5157, 0.5476], ["O", 0.4723, 0.0159, 0.7544], ["O", 0.0092, 0.9792, 0.81], ["O", 0.6182, 0.0979, 0.8039], ["Ta", 0.9367, 0.999, 0.7634], ["O", 0.3132, 0.1607, 0.6271], ["O", 0.5065, 0.2897, 0.9564], ["Nb", 0.5814, 0.8435, 0.6056], ["O", 0.3815, 0.8299, 0.4221], ["O", 0.5532, 0.2639, 0.868], ["O", 0.9178, 0.0787, 0.56], ["O", 0.0046, 0.1684, 0.7716], ["O", 0.3961, 0.5706, 0.9084], ["O", 0.4277, 0.7163, 0.8417], ["Nb", 0.8602, 0.2761, 0.7695], ["Ta", 0.1585, 0.5961, 0.4783], ["Ta", 0.3553, 0.9804, 0.9199], ["O", 0.2549, 0.1416, 0.7302], ["Ta", 0.0999, 0.2148, 0.7246], ["Ta", 0.1764, 0.0924, 0.4738], ["O", 0.5659, 0.4126, 0.7911], ["O", 0.5871, 0.6165, 0.7176], ["Nb", 0.4018, 0.5615, 0.6008], ["O", 0.1869, 0.743, 0.7025], ["O", 0.0412, 0.5415, 0.8714], ["O", 0.2406, 0.637, 0.592], ["O", 0.3021, 0.3453, 0.6709], ["O", 0.2878, 0.961, 0.8734], ["Ta", 0.1382, 0.5168, 0.5792], ["O", 0.5453, 0.3881, 0.7108], ["O", 0.7874, 0.7444, 0.7189], ["O", 0.4929, 0.4576, 0.6299], ["O", 0.3249, 0.0224, 0.4666], ["O", 0.6417, 0.7101, 0.8978], ["O", 0.065, 0.2225, 0.9552], ["Nb", 0.0829, 0.8781, 0.6951], ["O", 0.4028, 0.8192, 0.9193], ["O", 0.5983, 0.8237, 0.761], ["O", 0.8868, 0.881, 0.42], ["Nb", 0.3479, 0.1005, 0.7719], ["O", 0.0998, 0.2302, 0.6714], ["O", 0.6587, 0.8218, 0.5581], ["Ta", 0.4193, 0.4491, 0.6816], ["Nb", 0.9954, 0.7008, 0.8706], ["O", 0.0426, 0.8681, 0.8776], ["O", 0.4426, 0.937, 0.6135], ["O", 0.3552, 0.5302, 0.725], ["O", 0.7614, 0.3769, 0.7392], ["O", 0.9905, 0.843, 0.7437], ["O", 0.1186, 0.9801, 0.5127], ["Ta", 0.4257, 0.5833, 0.4989], ["O", 0.5841, 0.7141, 0.9697], ["Nb", 0.869, 0.6994, 0.7662], ["O", 0.3497, 0.7266, 0.7646], ["Nb", 0.4756, 0.6975, 0.8927], ["O", 0.3128, 0.1608, 0.9163], ["O", 0.5493, 0.9217, 0.4696], ["O", 0.654, 0.7931, 0.6495], ["O", 0.2769, 0.4161, 0.5959], ["O", 0.105, 0.1073, 0.8725], ["O", 0.6888, 0.9936, 0.6001], ["O", 0.9695, 0.5895, 0.7446], ["Nb", 0.3418, 0.6936, 0.7101], ["O", 0.1163, 0.2058, 0.5912], ["O", 0.8827, 0.7814, 0.9762], ["O", 0.9095, 0.8416, 0.5704], ["Nb", 0.6551, 0.8148, 0.4935], ["O", 0.9308, 0.7103, 0.8189], ["Nb", 0.284, 0.6758, 0.8114], ["Ta", 0.2938, 0.0047, 0.6247], ["O", 0.2235, 0.4728, 0.9485], ["O", 0.2196, 0.957, 0.6691], ["O", 0.8018, 0.1127, 0.755], ["O", 0.8697, 0.3589, 0.4245], ["O", 0.2464, 0.0175, 0.8024], ["O", 0.1864, 0.9849, 0.5854], ["O", 0.4212, 0.2263, 0.7972], ["Ta", 0.0833, 0.0856, 0.5538], ["O", 0.0352, 0.0411, 0.7165], ["O", 0.044, 0.5026, 0.4523], ["O", 0.1695, 0.7002, 0.4356], ["O", 0.3604, 0.6025, 0.6588], ["O", 0.8008, 0.9036, 0.7784], ["O", 0.2941, 0.6793, 0.5041], ["Nb", 0.7431, 0.7363, 0.9428], ["O", 0.9902, 0.8468, 0.6584], ["O", 0.7105, 0.7506, 0.4482], ["O", 0.1349, 0.196, 0.5165], ["O", 0.1498, 0.4949, 0.5267], ["Nb", 0.066, 0.4594, 0.7653], ["Nb", 0.5801, 0.1911, 0.9179], ["Ta", 0.93, 0.7055, 0.5399], ["O", 0.7623, 0.5765, 0.9601], ["O", 0.0727, 0.4217, 0.6208], ["Nb", 0.2041, 0.535, 0.8949], ["O", 0.4539, 0.8008, 0.695], ["O", 0.6123, 0.1088, 0.9838], ["O", 0.7524, 0.2827, 0.8102], ["Nb", 0.1847, 0.3006, 0.6294], ["O", 0.1585, 0.688, 0.9022], ["O", 0.3021, 0.5066, 0.461], ["Nb", 0.5823, 0.2546, 0.8161], ["Ta", 0.6365, 0.4807, 0.7481], ["O", 0.6654, 0.9604, 0.7091], ["O", 0.7455, 0.5933, 0.7749], ["O", 0.6807, 0.1785, 0.4398], ["Nb", 0.7946, 0.9611, 0.5615], ["O", 0.5359, 0.7047, 0.5048], ["O", 0.4895, 0.7025, 0.5976], ["O", 0.1693, 0.5708, 0.7851], ["O", 0.9644, 0.3896, 0.7993], ["O", 0.884, 0.3777, 0.9808], ["Nb", 0.6317, 0.7826, 0.7067], ["Ta", 0.6487, 0.9801, 0.7615], ["Nb", 0.1602, 0.213, 0.9097], ["O", 0.7307, 0.1867, 0.92], ["O", 0.7523, 0.9531, 0.5104], ["Ta", 0.1353, 0.9593, 0.8457], ["O", 0.1011, 0.6408, 0.9839], ["O", 0.9763, 0.3397, 0.7274], ["O", 0.2781, 0.5425, 0.8467], ["O", 0.512, 0.0371, 0.914]]}, "structure_after_r2scan": {"lattice_angstrom": [[11.361, 0.0, 0.0], [0.0, 11.361, 0.0], [0.0, 0.0, 34.933]], "sites_fractional": [["Ge", 0.9748, 0.9897, 0.3979], ["Ge", 0.2774, 0.2867, 0.4053], ["Ge", 0.9713, 0.4728, 0.4083], ["Ge", 0.2553, 0.7679, 0.3988], ["Ge", 0.4166, 0.9859, 0.4354], ["Ge", 0.7531, 0.2665, 0.4098], ["Ge", 0.3871, 0.4738, 0.4246], ["Ge", 0.7623, 0.7952, 0.4009], ["Ge", 0.1226, 0.3785, 0.3658], ["Ge", 0.3863, 0.122, 0.3748], ["Ge", 0.1221, 0.8833, 0.3598], ["Ge", 0.3779, 0.615, 0.3668], ["Ge", 0.6178, 0.3858, 0.3682], ["Ge", 0.8617, 0.1351, 0.3619], ["Ge", 0.6047, 0.9039, 0.3677], ["Ge", 0.8674, 0.6263, 0.3694], ["Ge", 0.001, 0.2512, 0.3251], ["Ge", 0.2584, 0.0091, 0.3263], ["Ge", 0.996, 0.7443, 0.3256], ["Ge", 0.2481, 0.5011, 0.3249], ["Ge", 0.5059, 0.2487, 0.3281], ["Ge", 0.7443, 0.9975, 0.3239], ["Ge", 0.5071, 0.7528, 0.3273], ["Ge", 0.7468, 0.5007, 0.3264], ["Ge", 0.125, 0.125, 0.2846], ["Ge", 0.375, 0.375, 0.2846], ["Ge", 0.125, 0.625, 0.2846], ["Ge", 0.375, 0.875, 0.2846], ["Ge", 0.625, 0.125, 0.2846], ["Ge", 0.875, 0.375, 0.2846], ["Ge", 0.625, 0.625, 0.2846], ["Ge", 0.875, 0.875, 0.2846], ["Ge", 0.0, 0.0, 0.2439], ["Ge", 0.25, 0.25, 0.2439], ["Ge", 0.0, 0.5, 0.2439], ["Ge", 0.25, 0.75, 0.2439], ["Ge", 0.5, 0.0, 0.2439], ["Ge", 0.75, 0.25, 0.2439], ["Ge", 0.5, 0.5, 0.2439], ["Ge", 0.75, 0.75, 0.2439], ["Ge", 0.125, 0.375, 0.2033], ["Ge", 0.375, 0.125, 0.2033], ["Ge", 0.125, 0.875, 0.2033], ["Ge", 0.375, 0.625, 0.2033], ["Ge", 0.625, 0.375, 0.2033], ["Ge", 0.875, 0.125, 0.2033], ["Ge", 0.625, 0.875, 0.2033], ["Ge", 0.875, 0.625, 0.2033], ["Ge", 0.0, 0.25, 0.1626], ["Ge", 0.25, 0.0, 0.1626], ["Ge", 0.0, 0.75, 0.1626], ["Ge", 0.25, 0.5, 0.1626], ["Ge", 0.5, 0.25, 0.1626], ["Ge", 0.75, 0.0, 0.1626], ["Ge", 0.5, 0.75, 0.1626], ["Ge", 0.75, 0.5, 0.1626], ["Ge", 0.125, 0.125, 0.122], ["Ge", 0.375, 0.375, 0.122], ["Ge", 0.125, 0.625, 0.122], ["Ge", 0.375, 0.875, 0.122], ["Ge", 0.625, 0.125, 0.122], ["Ge", 0.875, 0.375, 0.122], ["Ge", 0.625, 0.625, 0.122], ["Ge", 0.875, 0.875, 0.122], ["Ge", 0.9952, 0.0052, 0.0788], ["Ge", 0.2473, 0.2544, 0.0804], ["Ge", 0.0051, 0.494, 0.0838], ["Ge", 0.249, 0.748, 0.0801], ["Ge", 0.4985, 0.0023, 0.0824], ["Ge", 0.7548, 0.2464, 0.0797], ["Ge", 0.4966, 0.5005, 0.0791], ["Ge", 0.7498, 0.7502, 0.0835], ["Ge", 0.1214, 0.3779, 0.0384], ["Ge", 0.3734, 0.1285, 0.0416], ["Ge", 0.1173, 0.8732, 0.0406], ["Ge", 0.3642, 0.6178, 0.036], ["Ge", 0.6343, 0.3795, 0.0406], ["Ge", 0.8687, 0.1203, 0.0322], ["Ge", 0.6245, 0.873, 0.0444], ["Ge", 0.876, 0.6189, 0.0483], ["Ge", 0.9769, 0.2794, 0.9968], ["Ge", 0.271, 0.9762, 0.0054], ["Ge", 0.9936, 0.7331, 0.0061], ["Ge", 0.2039, 0.5281, 0.9942], ["Ge", 0.5263, 0.2321, 0.0051], ["Ge", 0.7122, 0.9993, 0.9955], ["Ge", 0.488, 0.7644, 0.005], ["Ge", 0.7791, 0.4934, 0.0021], ["O", 0.1071, 0.4164, 0.7315], ["O", 0.7725, 0.7175, 0.517], ["O", 0.4953, 0.5133, 0.4595], ["O", 0.7127, 0.9097, 0.9537], ["O", 0.0474, 0.0503, 0.4383], ["O", 0.1736, 0.821, 0.8276], ["O", 0.3906, 0.8831, 0.996], ["O", 0.1462, 0.3885, 0.8837], ["O", 0.9632, 0.6303, 0.575], ["O", 0.2433, 0.021, 0.9576], ["O", 0.8632, 0.721, 0.9025], ["O", 0.0269, 0.734, 0.502], ["O", 0.2039, 0.2427, 0.4471], ["O", 0.4226, 0.5453, 0.5486], ["O", 0.4523, 0.0757, 0.7505], ["O", 0.9921, 0.0155, 0.8111], ["O", 0.5888, 0.1375, 0.8054], ["Ta", 0.9184, 0.0397, 0.7647], ["O", 0.2962, 0.1902, 0.6255], ["O", 0.4979, 0.3012, 0.96], ["Nb", 0.5581, 0.8828, 0.6031], ["O", 0.3737, 0.8413, 0.4216], ["O", 0.5458, 0.313, 0.8692], ["O", 0.8916, 0.1173, 0.5585], ["O", 0.984, 0.2093, 0.772], ["O", 0.3779, 0.6066, 0.9115], ["O", 0.4179, 0.7547, 0.8498], ["Nb", 0.8408, 0.3158, 0.767], ["Ta", 0.1377, 0.6214, 0.4788], ["Ta", 0.3505, 0.0252, 0.9154], ["O", 0.2192, 0.2082, 0.7364], ["Ta", 0.0584, 0.2529, 0.7183], ["Ta", 0.1553, 0.1025, 0.4739], ["O", 0.5403, 0.4554, 0.7912], ["O", 0.5525, 0.6646, 0.7188], ["Nb", 0.3851, 0.5972, 0.6008], ["O", 0.1766, 0.7774, 0.7092], ["O", 0.0424, 0.5787, 0.8637], ["O", 0.2246, 0.6715, 0.5934], ["O", 0.2888, 0.3761, 0.6694], ["O", 0.2788, 0.9964, 0.8701], ["Ta", 0.1185, 0.5528, 0.5806], ["O", 0.5331, 0.4307, 0.7107], ["O", 0.7592, 0.7872, 0.7179], ["O", 0.4763, 0.4946, 0.6301], ["O", 0.3022, 0.0296, 0.4685], ["O", 0.6397, 0.7214, 0.8963], ["O", 0.0541, 0.2422, 0.9539], ["Nb", 0.0686, 0.9077, 0.6979], ["O", 0.4011, 0.8669, 0.9204], ["O", 0.574, 0.8724, 0.7616], ["O", 0.8824, 0.8821, 0.4179], ["Nb", 0.3222, 0.1464, 0.7721], ["O", 0.086, 0.2494, 0.6656], ["O", 0.6341, 0.8593, 0.5549], ["Ta", 0.4024, 0.4833, 0.6818], ["Nb", 0.9877, 0.7299, 0.8695], ["O", 0.0334, 0.8968, 0.8784], ["O", 0.4147, 0.9658, 0.6102], ["O", 0.333, 0.5564, 0.7256], ["O", 0.7458, 0.4422, 0.7425], ["O", 0.9691, 0.8828, 0.7451], ["O", 0.0958, 0.0022, 0.5161], ["Ta", 0.4111, 0.6048, 0.4991], ["O", 0.5542, 0.7297, 0.9606], ["Nb", 0.8344, 0.7582, 0.7695], ["O", 0.3503, 0.7455, 0.7688], ["Nb", 0.4738, 0.7307, 0.9021], ["O", 0.2989, 0.1997, 0.9133], ["O", 0.5337, 0.946, 0.4677], ["O", 0.6255, 0.837, 0.6487], ["O", 0.2618, 0.4514, 0.595], ["O", 0.0938, 0.1368, 0.8728], ["O", 0.6642, 0.0291, 0.5971], ["O", 0.9432, 0.6478, 0.7452], ["Nb", 0.3317, 0.7241, 0.7136], ["O", 0.109, 0.2464, 0.586], ["O", 0.8811, 0.7775, 0.9749], ["O", 0.8861, 0.8811, 0.5685], ["Nb", 0.639, 0.8403, 0.4913], ["O", 0.912, 0.7516, 0.8191], ["Nb", 0.2888, 0.7113, 0.8174], ["Ta", 0.2694, 0.0349, 0.6256], ["O", 0.217, 0.4773, 0.9468], ["O", 0.2004, 0.9924, 0.6719], ["O", 0.777, 0.1426, 0.7578], ["O", 0.8724, 0.3626, 0.4234], ["O", 0.2277, 0.048, 0.8002], ["O", 0.1541, 0.0198, 0.5888], ["O", 0.3926, 0.2664, 0.8006], ["Ta", 0.0582, 0.119, 0.5536], ["O", 0.0113, 0.0752, 0.7164], ["O", 0.0304, 0.5219, 0.4524], ["O", 0.1591, 0.7172, 0.4348], ["O", 0.3471, 0.6396, 0.6606], ["O", 0.7808, 0.9354, 0.7785], ["O", 0.2782, 0.6996, 0.5035], ["Nb", 0.7402, 0.7426, 0.9424], ["O", 0.9829, 0.8642, 0.6608], ["O", 0.6997, 0.7726, 0.4478], ["O", 0.107, 0.2171, 0.5131], ["O", 0.129, 0.5254, 0.5284], ["Nb", 0.044, 0.5307, 0.764], ["Nb", 0.5749, 0.2296, 0.9171], ["Ta", 0.9118, 0.7414, 0.5396], ["O", 0.7392, 0.5872, 0.9636], ["O", 0.0578, 0.4525, 0.6207], ["Nb", 0.1994, 0.561, 0.8961], ["O", 0.4281, 0.8447, 0.697], ["O", 0.6069, 0.1122, 0.9833], ["O", 0.7228, 0.3187, 0.8056], ["Nb", 0.1752, 0.3317, 0.627], ["O", 0.1435, 0.7074, 0.9063], ["O", 0.2813, 0.5235, 0.4626], ["Nb", 0.5578, 0.297, 0.8167], ["Ta", 0.6115, 0.529, 0.7494], ["O", 0.6413, 0.0051, 0.7085], ["O", 0.7136, 0.6518, 0.7772], ["O", 0.6896, 0.182, 0.4426], ["Nb", 0.771, 0.998, 0.558], ["O", 0.5208, 0.7262, 0.5014], ["O", 0.4744, 0.7348, 0.5957], ["O", 0.1609, 0.6078, 0.7874], ["O", 0.944, 0.4298, 0.7921], ["O", 0.879, 0.3919, 0.9811], ["Nb", 0.6067, 0.8308, 0.706], ["Ta", 0.6231, 0.0277, 0.7612], ["Nb", 0.1452, 0.2498, 0.9083], ["O", 0.7247, 0.2247, 0.9215], ["O", 0.7406, 0.9788, 0.5064], ["Ta", 0.1222, 0.9896, 0.8453], ["O", 0.0953, 0.6364, 0.9843], ["O", 0.9024, 0.3135, 0.7144], ["O", 0.2779, 0.571, 0.8478], ["O", 0.508, 0.0787, 0.9079]]}, "definitions": "The barrier for holes is the channel's valence edge less the insulator's, and that for electrons is the insulator's conduction edge less the channel's. By our own rule, the glass's valence edge passes over one filled level for every 20 anions, which in oxides usually puts it 0.2 to 0.7 eV under the highest, and with nitrogen can put it further. Its conduction edge passes over up to as many empty levels that are spread over fewer than ten atoms.", "run_times": ["r²SCAN and HSE06 on the channel's crystal in our DFT code (8 atoms): 44 s on 16 vCPUs (Intel Xeon).", "melt, quench and vibrations of the glass with PET-MAD, 6 runs (98 atoms): 1,903 to 2,252 s each on 4 vCPUs (AMD EPYC).", "r²SCAN relaxation of the glass in our DFT code, 6 runs (98 atoms): 242 to 1,054 s each on 16 vCPUs (AMD EPYC, Intel Xeon).", "levels of the glass in our DFT code, once with HSE06 and twice with dielectric-dependent PBE0, 6 runs (98 atoms): 221 to 472 s each on 16 vCPUs (AMD EPYC, Intel Xeon).", "melt and quench of the insulator on the channel with PET-MAD, 10 runs (223 atoms): 529 to 1,405 s each on 16 vCPUs (AMD EPYC, Intel Xeon).", "r²SCAN relaxation of the stack in our DFT code, 10 runs (223 atoms): 254 to 591 s each on 16 vCPUs (AMD EPYC, Intel Xeon)."]}